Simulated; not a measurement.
{"formula": "C15H5NO9Ru3S", "space_group": "P-1", "property": "Mössbauer parameters", "of": {"nucleus": "99Ru"}, "method": {"name": "r²SCAN+rVV10", "program": "dft", "known_error": "In our tests its isomer shifts missed 11 measured ones by 0.06 mm/s on average, of a range of 1.9."}, "notes": ["The parameters are for atoms at rest. Velocities are for the γ ray of 89.4 keV. The coupling is eQVzz, for the excited level's tabulated quadrupole moment Q of +231 mb (Stone, IAEA, INDC(NDS)-0833, 2021). A site's number counts its element's sites in the structure's order.", "The isomer shift is against Ru metal, from the density at the nucleus by a straight line that is fitted to the measured shifts of 11 sites. Four of those are complex ions, which we calculated in salts of our own choice. We haven't compared this nucleus's calculated couplings with measured ones.", "Where the asymmetry is near 1, the signs and Vzz's axis say little.", "The remaining notes are on the crystal's structure and ground state.", "In a crystal of molecules, the gap in r²SCAN+rVV10 was typically 35 to 45% narrower than by G₀W₀ in our tests."], "caution": "Some of these results are doubtful; see the notes after them.", "structure": {"cell": {"a": 9.455, "b": 9.973, "c": 10.382, "alpha": 93.06, "beta": 93.12, "gamma": 98.92}, "sites": [["N", "2i", 0.2255, 0.2409, 0.3059], ["H", "2i", 0.0256, 0.6039, 0.3703], ["H", "2i", 0.0167, 0.3564, 0.4002], ["H", "2i", 0.1434, 0.3344, 0.8005], ["H", "2i", 0.3574, 0.2371, 0.7375], ["H", "2i", 0.4, 0.1987, 0.5077], ["Ru", "2i", 0.1386, 0.0452, 0.2324], ["Ru", "2i", 0.2392, 0.3807, 0.1636], ["Ru", "2i", 0.4071, 0.1888, 0.2117], ["C", "2i", 0.0508, 0.4188, 0.1424], ["C", "2i", 0.0581, 0.9412, 0.7788], ["C", "2i", 0.0688, 0.3537, 0.6039], ["C", "2i", 0.0928, 0.3327, 0.4744], ["C", "2i", 0.1153, 0.8658, 0.1493], ["C", "2i", 0.138, 0.9685, 0.3974], ["C", "2i", 0.1626, 0.3183, 0.6996], ["C", "2i", 0.2113, 0.2743, 0.438], ["C", "2i", 0.2824, 0.2638, 0.6641], ["C", "2i", 0.3072, 0.2425, 0.5346], ["C", "2i", 0.3112, 0.4725, 0.0183], ["C", "2i", 0.3086, 0.5377, 0.2762], ["C", "2i", 0.447, 0.0333, 0.2956], ["C", "2i", 0.4588, 0.6775, 0.6893], ["C", "2i", 0.4668, 0.8316, 0.9212], ["O", "2i", 0.0654, 0.5622, 0.8704], ["O", "2i", 0.1056, 0.7577, 0.1035], ["O", "2i", 0.1419, 0.9236, 0.4961], ["O", "2i", 0.1753, 0.9253, 0.7874], ["O", "2i", 0.3476, 0.6346, 0.3403], ["O", "2i", 0.3596, 0.5209, 0.9301], ["O", "2i", 0.3793, 0.5977, 0.6285], ["O", "2i", 0.3973, 0.8436, 0.0068], ["O", "2i", 0.4823, 0.9448, 0.3488], ["S", "2i", 0.2112, 0.1636, 0.0477]], "relaxed_in": "r²SCAN+rVV10", "starting_structure": "a measured one from the Crystallography Open Database"}, "values": {"sites": {"Ru1": {"isomer_shift_mm_per_s": -0.05, "quadrupole_coupling_mm_per_s": 0.52, "Vzz_1e21_V_per_m2": 6.65, "asymmetry": 0.61, "Vzz_axis": "at 16° to its shortest bond (to C)"}, "Ru2": {"isomer_shift_mm_per_s": -0.04, "quadrupole_coupling_mm_per_s": -0.25, "Vzz_1e21_V_per_m2": -3.21, "asymmetry": 0.4, "Vzz_axis": "at 68° to its shortest bond (to C)"}, "Ru3": {"isomer_shift_mm_per_s": -0.09, "quadrupole_coupling_mm_per_s": 0.44, "Vzz_1e21_V_per_m2": 5.65, "asymmetry": 1.0}}, "mean_isomer_shift_mm_per_s": -0.06}, "ground_state": {"method": "r²SCAN+rVV10", "program": "dft", "energy_above_hull_meV_per_atom": 247, "magnetic_order": "none"}, "notes_on_the_results": {"notes": ["At Ru3 the asymmetry is so near 1 that the quadrupole coupling and Vzz have no sign.", "By Löwdin's projections, Ru1's d orbitals hold 6.98 electrons, and dxy + dx²−y² − (dxz + dyz)/2 − dz² is −0.03, with z along the axis of Vzz; Ru2's d orbitals hold 7.00 electrons, and dxy + dx²−y² − (dxz + dyz)/2 − dz² is +0.04, with z along the axis of Vzz; Ru3's d orbitals hold 7.06 electrons, and dxy + dx²−y² − (dxz + dyz)/2 − dz² is −0.17, with z along the axis of Vzz. These counts move charge from anions to cations, so they compare only between sites with like neighbours, and to about 0.03 electron. A positive imbalance makes Vzz more positive, but uneven p orbitals, which aren't counted, often outweigh it."]}, "run_times": {"this_property": ["r²SCAN+rVV10 single point with electric field gradients (68 atoms, 48 k-points): 56 s on 16 vCPUs (Intel Xeon).", "r²SCAN+rVV10 single point (68 atoms, 48 k-points): 3.2 min on 16 vCPUs (Intel Xeon).", "Together these used 67 vCPU-minutes."]}}